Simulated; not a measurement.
{"formula": "Cu2CdSiSeS3", "space_group": "Cm", "property": "lattice thermal conductivity", "of": {"temperature_K": 600}, "method": {"name": "the phonons' Boltzmann equation with three-phonon, four-phonon and isotope scattering, and wave-like tunnelling between branches, on forces from r²SCAN", "program": "The DFT code, phono3py 4.13 and FourPhonon 1.3, with our own scripts for the force constants", "known_error": "In our test of r²SCAN near 300 K on 7 crystals with such strongly damped phonons, it was typically a factor of 1.4 from the measured value, and mostly too low."}, "notes": ["Se and S are ordered here on sites with like surroundings, over which a real sample may mix them at random. The conductivity is the ordered model's. Scattering by disorder is left out, so the disordered alloy's may be several times lower, above all where it mixes unlike masses.", "The conductivity is a mean over directions, for the perfect lattice as it is at 0 K, whether or not that survives to this temperature.", "The force constants were fitted to the forces in 178 randomly displaced supercells, with Born charges found by perturbation theory with r²SCAN.", "The strongest bonds set the cubic forces' share, which says little of a loosely held atom.", "The carriers' medians are weighted by the heat that each mode carries, and that of the free path needn't be the product of the other two. These medians follow whichever modes still carry the heat, so more scattering can raise them.", "Branches are counted from the lowest at each wavevector.", "The phonons' mesh has 1,458 wavevectors, and a listed mode's share of the heat is that of all its equivalent wavevectors together. The modes nearest Γ also stand for the longer waves that the mesh misses, so their shares, and those of the lowest frequencies, depend on the mesh. The four-phonon rates are sampled at random, so the lifetime and share of a mode that is scattered mostly that way can be far off.", "Tunnelling between branches is in the conductivity, and is left out of the shares of the heat and of the medians.", "The grains' walls are taken to scatter every phonon. The values by axis within one grain have the bulk crystal's tunnelling.", "Wavevectors q are in the reciprocal axes of the conventional cell.", "The remaining notes are on the crystal's structure and ground state.", "r²SCAN puts Cu's and Ag's filled d levels too high, so such a compound's gap is typically 0.6 to 1.1 eV too narrow, and can close."], "caution": "Some of these results are doubtful; see the notes after them.", "values": {"conductivity_W_per_m_K": 1.8, "conductivity_by_axis_W_per_m_K": {"a": 2.0, "b": 2.0, "c": 1.7}, "principal_conductivities_W_per_m_K": [1.4, 2.0, 2.0], "isotopically_pure_conductivity_W_per_m_K": 1.8, "conductivity_in_100_nm_grains_W_per_m_K": 1.1, "conductivity_by_axis_within_one_100_nm_grain_W_per_m_K": {"a": 1.2, "b": 1.2, "c": 1.0}, "frequency_below_which_heat_is_carried_in_100_nm_grains_cm-1": {"50%": 37, "90%": 72}, "percent_of_heat_by_the_lowest_three_branches_in_100_nm_grains": 85, "lattice_thermal_diffusivity_mm2_per_s": 0.89, "isochoric_heat_capacity_MJ_per_m3_K": 2.03, "heat_carriers": {"median_free_path_nm": 62, "median_speed_km_per_s": 2.4, "median_lifetime_ps": 22, "percent_of_heat_capacity_that_carries_half_the_heat": 0.19}, "frequency_below_which_heat_is_carried_cm-1": {"50%": 31, "90%": 58}, "percent_of_heat_by_frequency_cm-1": {"0 to 20": 28, "20 to 30": 18, "30 to 40": 28, "40 to 50": 12, "50 to 60": 5, "60 to 70": 3, "70 to 80": 1, "over 80": 5}, "percent_of_heat_by_branch": {"1": 34, "2": 33, "3": 24, "4": 2, "5": 2, "6": 2, "7 to 24": 3}, "modes_that_carry_the_most_heat": [{"branch": 3, "at": "q = (0, 1/9, 0)", "equivalent_wavevectors": 2, "frequency_cm-1": 25, "speed_km_per_s": 5.0, "lifetime_ps": 47, "percent_of_heat": 3.9}, {"branch": 1, "at": "q = (1/9, 1/9, 0)", "equivalent_wavevectors": 4, "frequency_cm-1": 17, "speed_km_per_s": 2.7, "lifetime_ps": 74, "percent_of_heat": 3.6}, {"branch": 2, "at": "q = (0, 1/9, 0)", "equivalent_wavevectors": 2, "frequency_cm-1": 15, "speed_km_per_s": 3.1, "lifetime_ps": 110, "percent_of_heat": 3.5}, {"branch": 3, "at": "q = (1/9, 1/9, 0)", "equivalent_wavevectors": 4, "frequency_cm-1": 37, "speed_km_per_s": 4.6, "lifetime_ps": 23, "percent_of_heat": 3.4}, {"branch": 3, "at": "q = (1/9, 0, −1/9)", "equivalent_wavevectors": 2, "frequency_cm-1": 31, "speed_km_per_s": 5.0, "lifetime_ps": 30, "percent_of_heat": 3.2}, {"branch": 2, "at": "q = (1/9, 0, 0)", "equivalent_wavevectors": 2, "frequency_cm-1": 14, "speed_km_per_s": 2.4, "lifetime_ps": 120, "percent_of_heat": 3.0}, {"branch": 3, "at": "q = (1/9, 0, 0)", "equivalent_wavevectors": 2, "frequency_cm-1": 31, "speed_km_per_s": 5.1, "lifetime_ps": 27, "percent_of_heat": 3.0}, {"branch": 1, "at": "q = (1/9, 0, −1/9)", "equivalent_wavevectors": 2, "frequency_cm-1": 14, "speed_km_per_s": 2.3, "lifetime_ps": 130, "percent_of_heat": 3.0}], "heat_capacity_weighted_anharmonic_linewidth_percent_of_frequency": 7.7, "cubic_forces_at_classical_thermal_displacements_percent_of_harmonic": 29, "four_phonon_percent_of_heat_carrying_phonons_scattering": 25, "tunnelling_percent_of_conductivity": 10}, "structure": {"cell": {"a": 7.823, "b": 7.805, "c": 6.473, "beta": 126.49}, "sites": [["Cu", "4b", 0, 0.2357, 0], ["Cd", "2a", 0.4908, 0, 0.4784], ["Si", "2a", 0.9813, 0, 0.4806], ["Se", "2a", 0.3443, 0, 0.7537], ["S", "2a", 0.8945, 0, 0.7394], ["S", "4b", 0.3595, 0.2823, 0.2265]], "relaxed_in": "r²SCAN", "starting_structure": "a calculated one from the Open Quantum Materials Database"}, "ground_state": {"method": "r²SCAN", "program": "dft", "energy_above_hull_meV_per_atom": 14, "magnetic_order": "none"}, "notes_on_the_results": {"notes": ["The direction of the lowest principal value lies 6° from the normal to a and b.", "The conductivity would be 32% higher without four-phonon scattering, and unchanged in the relaxation-time approximation.", "Our own correction for the longest sound waves, which phono3py's mesh samples poorly, gives 18% of the conductivity.", "Tunnelling isn't calculated again for the mean values without four-phonon scattering, with one isotope of each element and in grains, but is held at 0.17 W/(m K).", "By the fitted force constants, the lowest optical mode at Γ is 57 cm⁻¹, moving the atoms mostly along a, with 40% of its kinetic energy on Cu, 38% on Cd and 13% on S; and the lowest mode of the waves that double the cell, at q = (1/2, 1/2, 1/2), is 47 cm⁻¹, with 67% of its kinetic energy on Cd, 12% on Se, 11% on Cu and 10% on S.", "At 600 K its phonons are strongly damped. Heat then also shifts their frequencies, which is left out, and can change the value by a third or more.", "A separate calculation of its harmonic spectrum, by frozen waves, found no imaginary mode at its own wavevectors."]}, "run_times": {"this_property": ["Drawing of randomly displaced supercells: 1 s on 4 vCPUs (AMD EPYC).", "r²SCAN single point, 74 runs: from 10 s (40 atoms, 9 k-points) to 27 s (40 atoms, 12 k-points) on 16 vCPUs, summing to 19 min.", "r²SCAN single point, 108 runs: from 17 s (24 atoms, 12 k-points) to 40 s (32 atoms, 12 k-points) on 4 vCPUs (AMD EPYC), summing to 51 min.", "r²SCAN DFPT permittivity and Born charges with their ground state (8 atoms, 128 k-points, further k-points of its own for the field's response): 59 s on 16 vCPUs (AMD EPYC).", "phono3py and FourPhonon, phonon Boltzmann transport with three-phonon scattering and randomly sampled four-phonon processes, after a fit of force constants to given forces (8 atoms, 1,458 three-phonon q-points): 4.8 min on 16 vCPUs (Intel Xeon).", "Together these used 9.9 vCPU-hours."]}}